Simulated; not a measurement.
{"formula": "MgV2O2F6", "space_group": "C2", "property": "effective masses", "method": {"name": "r²SCAN+U without spin–orbit coupling or phonons, as the bare bands' conductivity masses, averaged over each edge's carriers at 300 K", "program": "The DFT code and BoltzTraP2 26.3.1"}, "notes": ["A carrier's mass is the harmonic mean over directions.", "The distance to the next band is the least at one k-point, among the states within 0.1 eV of the edge.", "A density-of-states mass is that of one band with both spins which would hold as many carriers.", "The moments are held in their order, which a real crystal may have lost at 300 K. Another order, even of nearly the same energy, can halve or double a heavy mass.", "Values are capped at 50 mₑ. A heavier mass is only rough, and the interpolation's noise can make it far too light.", "These masses can depend strongly on the U, and with the same U two codes differed by a quarter in one of our tests. Real carriers in such a crystal may hop as small polarons, which are left out.", "Coordinates of k are in the reciprocal axes of the conventional cell.", "The remaining notes are on the crystal's structure and ground state.", "In our tests on five chlorides and bromides, the gap in r²SCAN with a U was up to 1.5 eV too narrow. We have tested no fluoride, whose gap may be several eV too narrow.", "r²SCAN+U can choose the wrong magnetic order, or give one to a crystal that really has none.", "A U can give moments to a compound with one d electron that really has none, as it does the metal SrVO₃, and VO₂, whose ions really pair."], "caution": "Some of these results are doubtful; see the notes after them.", "values": {"electron_mass_mₑ": 4.7, "electron_masses_by_direction_mₑ": {"along b": 1.7, "at 2° from c": 18, "at 2° from the normal to the bc plane": "over 50"}, "electron_density_of_states_mass_mₑ": 5.5, "effective_density_of_conduction_states_at_300_K_per_cm3": 3.3e+20, "conduction_bottom_at": "Γ", "distance_to_the_next_conduction_band_of_its_spin_eV": 0.41, "distance_to_the_conduction_bottom_of_the_other_spin_eV": 0.88, "hole_mass_mₑ": 16, "hole_masses_by_direction_mₑ": {"at 5° from a": 11, "along b": 11, "at 5° from the normal to the ab plane": "over 50"}, "hole_density_of_states_mass_mₑ": 9.8, "effective_density_of_valence_states_at_300_K_per_cm3": 7.7e+20, "valence_top_at": "zone-boundary point k = (1, 0, 0)", "distance_to_the_next_valence_band_of_its_spin_eV": 0.08, "distance_to_the_valence_top_of_the_other_spin_eV": 1.94}, "structure": {"cell": {"a": 13.63, "b": 4.707, "c": 4.58, "beta": 108.3}, "sites": [["Mg", "2a", 0, 0, 0], ["V", "4c", 0.1963, 0.0792, 0.6752], ["O", "4c", 0.205, 0.3414, 0.4476], ["F", "4c", 0.0895, 0.2065, 0.8344], ["F", "4c", 0.0888, 0.8666, 0.3802], ["F", "4c", 0.2023, 0.745, 0.9653]], "relaxed_in": "r²SCAN+U (U = 1 eV on V)", "starting_structure": "a calculated one from the Materials Project"}, "ground_state": {"method": "r²SCAN+U", "program": "dft", "energy_above_hull_meV_per_atom": 88, "magnetic_order": "ferromagnetic", "kind_of_order_is_decided_in_this_method": false}, "notes_on_the_results": {"notes": ["Electrons, whose edge lies at Γ: 1.71 mₑ along b, 17.9 at 2° from c and 190 at 2° from the normal to the bc plane, with a harmonic mean of 4.66. Their density-of-states mass, that of one band with both spins which would hold as many carriers as all their valleys do, is 5.54 mₑ. At the edge's own wavevector, the next band of its spin lies 0.61 eV higher. Among the states within 0.1 eV of the edge, that vertical distance falls to about 0.41 eV. The other spin's edge lies about 0.88 eV higher.", "Holes, whose edge lies at the zone-boundary point k = (1, 0, 0): 11.2 mₑ at 5° from a, 11.4 along b and 62 at 5° from the normal to the ab plane, with a harmonic mean of 15.5. Their density-of-states mass, that of one band with both spins which would hold as many carriers as all their valleys do, is 9.81 mₑ. At the edge's own wavevector, the next band of its spin lies 0.24 eV lower. Among the states within 0.1 eV of the edge, that vertical distance falls to about 0.08 eV. The other spin's edge lies about 1.94 eV lower.", "The gap of these bands, 1.55 eV, is well under HSE06's, 3.20, but HSE06 can overstate the gaps of such compounds, so either may be the nearer.", "The remaining notes are on the crystal's structure and ground state.", "Another structure of this formula, one from the Materials Project in space group P1, lies 25 meV per atom below the crystal.", "The magnetic order is undecided, since the lowest states are too close to rank with confidence."], "on_the_method": {"known_error": "We have no test on magnets or on bands as narrow as its electrons' and holes', whose masses depend strongly on the functional and the U, and whose real carriers often hop as small polarons."}}, "run_times": {"this_property": ["r²SCAN+U single point with band energies, 5 runs (11 atoms, 256 k-points, spin-polarised): from 14 s (bands at 1 k-point) to 62 s (bands at 280 k-points) on 16 vCPUs (Intel Xeon), summing to 3.1 min.", "BoltzTraP2, band interpolation and Boltzmann transport (11 atoms, 3 bands, 360 irreducible k-points): 5 s on 4 vCPUs (AMD EPYC).", "Together these used 49 vCPU-minutes."]}}